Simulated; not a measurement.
{"formula": "FeRu5Al4", "space_group": "P4/mmm", "property": "altermagnetism and spin splitting", "method": {"name": "r²SCAN", "program": "dft", "known_error": "Its classing of a given order agreed with a second analysis for all 137 antiferromagnets in our tests, so it is as sure as the calculated order and structure."}, "notes": ["In the calculated order, spins are opposed in half of the Fe–Fe pairs at 2.97 Å and in half at 4.21 Å. The real crystal's pattern can be another.", "The remaining notes are on the crystal's structure and ground state.", "r²SCAN puts the magnetic metals Cr, Fe and Co too low in energy beside many of their compounds, so one that has been made can seem unstable, most of all where that element is among its competing phases.", "r²SCAN can give a metal moments that are too large, or that the real one lacks, and can choose the wrong order."], "structure": {"cell": {"a": 2.973, "c": 14.917}, "sites": [["Fe", "1a", 0, 0, 0], ["Ru", "1d", 0.5, 0.5, 0.5], ["Ru", "2h", 0.5, 0.5, 0.0976], ["Ru", "2h", 0.5, 0.5, 0.2994], ["Al", "2g", 0, 0, 0.2014], ["Al", "2g", 0, 0, 0.4]], "relaxed_in": "r²SCAN", "starting_structure": "a calculated one from the Alexandria database"}, "values": {"is_altermagnet": false, "largest_spin_moment_within_a_sphere_μB": 3.07}, "ground_state": {"method": "r²SCAN", "program": "dft", "energy_above_hull_meV_per_atom": 25, "magnetic_order": "antiferromagnetic"}, "notes_on_the_results": {"notes": ["It isn't an altermagnet, since a translation takes one spin's atoms to the other's, which makes the two spins' bands the same at every k-point. None of the orders that were searched is one."]}}